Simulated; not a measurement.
{"formula": "La4Cu3O4S4", "space_group": "I-42m", "property": "optical response and colour of a metal", "method": {"name": "r²SCAN", "program": "dft", "known_error": "In our tests on 21 metals, its reflectance near 633 nm missed the measured one by 4 percentage points in the median, but by 19 to 28 in copper, TiN and AuAl₂, and in an earlier test by 38 in VN."}, "notes": ["The spectrum is that of independent particles, without local fields or spin–orbit coupling. The free electrons' damping isn't calculated, but taken as 0.1 eV. The transitions between bands are smeared by 0.1 eV, and their lifetimes, which would smooth peaks and dips, are left out.", "A reflectance is a flat surface's at normal incidence, and the colour is that of its mirror reflection in daylight. They and ε are means over polarisations. The film is free-standing and has that mean ε, and the sunlight is AM1.5G. The sphere is far smaller than the wavelength, and a value for a range is a mean over photon energy. The dip is the lowest clear local minimum from 390 to 750 nm, and its place is only rough.", "r²SCAN puts the filled d bands of Cu too high, so any transitions from them begin too low, in a true metal by some tenths of an eV. r²SCAN misplaces the f levels of La, so the transitions from or to them are unreliable.", "The lowest plasmon is taken as the first energy at which ε₁ rises through zero with an ε₂ under 2, or under 5 if that zero is sharp. The strongest peak of energy loss can lie far higher.", "The remaining notes are on the crystal's structure and ground state.", "r²SCAN binds monovalent Cu in oxides too weakly against divalent Cu and the metal, by about 0.1 eV for each Cu atom in our test against measurement. So it makes Cu₂O unstable against CuO and Cu, though the real one is stable."], "values": {"unscreened_plasma_energy_of_free_electrons_eV": 1.58, "least_unscreened_plasma_energy_over_polarisations_eV": 0.86, "polarisation_of_plasmon_and_onset": "across c", "lowest_plasmon_eV": 0.78, "interband_onset_eV": null, "width_of_clear_window_above_plasmon_eV": 0.92, "reflectance_percent": {"450 nm": 21, "550 nm": 18, "633 nm": 16, "650 nm": 17}, "permittivity_at_633_nm": {"ε1": 5.0, "ε2": 1.3}, "dip_in_reflectance": {"wavelength_nm": 620, "reflectance_percent": 16}, "interband_ε2": {"0.5 eV": 0.14, "0.75 eV": 0.04, "1 eV": 0.29, "1.25 eV": 0.39, "1.5 eV": 0.48, "2 eV": 0.98, "3 eV": 0.63, "5 eV": 3.3}, "colour_CIELAB": {"L*": 49, "a*": 0, "b*": -7, "C*": 7}, "sunlight_absorbed_by_an_opaque_piece_percent": 80, "daylight_through_a_10_nm_film_percent": 87, "width_of_hyperbolic_range_eV": 0.13, "absorption_of_a_small_sphere_in_water_um2_per_um3": {"400 to 700 nm": 1.7, "700 to 1350 nm": 1.2}, "mean_interband_ε2_from_800_to_2500_nm": 0.26}, "structure": {"cell": {"a": 5.663, "c": 16.633}, "sites": [["La", "8i", 0.2491, 0.2491, 0.1745], ["Cu", "2a", 0, 0, 0], ["Cu", "4c", 0, 0.5, 0], ["O", "4d", 0, 0.5, 0.25], ["O", "4e", 0, 0, 0.2511], ["S", "8i", 0.2459, 0.2459, 0.9241]], "relaxed_in": "r²SCAN", "starting_structure": "a calculated one, made by putting other elements into a structure from the Materials Project or the Crystallography Open Database and relaxing it with the learned potential PET-OMat"}, "ground_state": {"method": "r²SCAN", "program": "dft", "energy_above_hull_meV_per_atom": 11, "magnetic_order": "none"}, "notes_on_the_results": {"notes": ["The free electrons' plasma energy is 1.58 eV (1.8 across c and 0.9 along c). The plasmon is given for light polarised across c, where the crystal conducts best. With the transitions between bands, the lowest plasmon lies at 0.78 eV, where that polarisation's ε₁ rises through zero and ε₂, with the free electrons' part, is 0.77. By axis, the lowest plasmons are: 0.78 eV across c and 0.58 eV along c.", "Up to 8 eV, the mean ε₂ of the transitions between bands has local peaks of 2.0 at 1.8 eV, 6.8 at 4.1 eV and 9.4 at 7.1 eV. For light polarised across c, the ε₂ of the transitions between bands is already over 1 at 0.3 eV, the lowest energy that is looked at, so no onset is given. But it falls under 1 higher up. Counting only energies below 5 eV, it stays there longest from 0.40 eV, and that stretch ends at 1.70 eV. It stays under 1 from the plasmon up to 1.70 eV, which is a clear window of 0.92 eV.", "Between 0.5 and 5 eV, a small sphere of it in water absorbs with its most prominent peak at 0.64 eV, where its cross-section for each volume is 36 μm² per μm³ and ε is −3.5 + 1.3i for the polarisation that absorbs most. The sphere's plasmon needs ε₁ near −3.5 and a small ε₂.", "From 0.60 eV to 0.73 eV the crystal is hyperbolic: ε₁ is negative for one polarisation and positive for another, and in both larger in size than ε₂. The loss matters least at 0.62 eV, where ε is −4.2 + 1.4i across c and 0.98 + 0.31i along c. Its lower end is set by the positive ε₁, and just beyond it ε is 0.30 + 0.36i along c. Its upper end is set by the negative ε₁, and just beyond it ε is −0.81 + 0.86i across c."]}, "run_times": {"this_property": ["r²SCAN single point with independent-particle optics (15 atoms, 243 k-points, 202 bands, k·p interpolation between the k-points): 2.4 min on 4 vCPUs (AMD EPYC)."]}}